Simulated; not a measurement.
{"material": "amorphous As₁₅Ge₁₃Se₇₂", "family": "infrared chalcogenide glasses", "design": {"base": "Se", "second": "As", "second_percent": 15, "third": "Ge", "third_percent": 13, "fourth": null, "fourth_percent": 0}, "nominal_atomic_percent": {"As": 15.0, "Ge": 13.0, "Se": 72.0}, "method": "One cell of this glass, which learned potentials quenched from the melt and DFT then relaxed. One cell's values scatter about the glass's. The melts were cooled under a load, which was chosen to bring six trial glasses near their measured densities. So fast a quench leaves more disorder than a real glass has, and the composition may really crystallise or unmix. VASP then calculated the cells in r²SCAN+rVV10 at one k-point, without spin. A cell counts as relaxed if no force is over 0.15 eV/Å. A learned potential proposes how the ions follow a strain or a field, and directions in which it slides are pinned. That can leave one cell's modulus a fifth too high. The moduli are Voigt's averages, an upper bound. Neighbours are counted within 0.4 Å of the sum of their covalent radii but not across four-membered rings, and their means are over the atoms. The mean bond length averages each kind of bond's median. The formation energy is from the elements' crystals and molecules, whose runs had their own cutoff and k-meshes, with no correction. The electrons' responses are plain r²SCAN's. The spectrum is of independent electrons on a finer mesh, with the empty bands raised by HSE06's shift. Tauc's line is fitted where α is 100,000 to 400,000 per cm. The index is at 1550 nm, from that spectrum alone. The index leaves out the defects' absorption, below the Tauc gap or under 0.25 eV in r²SCAN. A nearly gapless cell's index can be a fifth from the others'.", "check_against_measurements": {"summary": "Against measurements on chalcogenide films and glasses, this method's mean error, and its root-mean-square error in a change, were: density 3% low and 4% (32 cases, and 1 with no value); Young's modulus 14% low and 20% (32 cases); index 7% high and 11% (18 cases); dielectric constant κ 4% high and 24% (8 cases, and 2 with no value); Tauc gap 22% low and 29% (27 cases). Over amorphous materials of all sorts, they were 1% high and 2% for 50 bond lengths, and 1% high and 13% for 53 coordination numbers. Between like materials the Tauc gap did no better than predicting no change. There were too few cases to judge dielectric constant κ. No formation energy or thermal conductivity was compared.", "properties": {"density": {"bar": "met", "least_change_taken_as_resolved": "10%"}, "Young's modulus": {"bar": "missed, with an error in a change of 20%, against a bar of 13% and 44% for predicting no change", "least_change_taken_as_resolved": "22%"}, "refractive index": {"bar": "missed, with an error in a change of 11%, against a bar of 3.5% and 22% for predicting no change", "least_change_taken_as_resolved": "13%"}, "mean bond length": {"bar": "missed, with an error in a change of 2.7% among films, against a bar of 2% and 22% for predicting no change", "least_change_taken_as_resolved": "4%"}, "mean coordination number": {"bar": "missed, with an error in a change of 13% (15% among films), against a bar of 10% and 69% for predicting no change", "least_change_taken_as_resolved": "17%"}}, "failed": {"Tauc gap, between like materials": "an error in a change of 29%, against a bar of 9% and 24% for predicting no change"}}, "atoms_in_the_cell": {"As": 16, "Ge": 13, "Se": 74}, "density_g_per_cm3": 4.314, "youngs_modulus_gpa": 16.63, "mean_coordination": 2.427, "mean_bond_length_angstrom": 2.396, "formation_energy_ev_per_atom": -0.084, "static_dielectric_constant": 8.88, "refractive_index": 2.614, "tauc_gap_ev": 1.733, "bulk_modulus_gpa": 11.861, "shear_modulus_gpa": 6.566, "electronic_dielectric_constant": 6.881, "hse06_gap_between_levels_at_gamma_ev": 1.362, "failures": [], "structure_from_the_learned_potential": {"cubic_cell_side_angstrom": 14.582, "positions_angstrom": {"As": [[1.485, 10.207, 12.34], [2.928, 14.29, 7.719], [14.242, 2.014, 3.639], [8.468, 2.778, 6.35], [13.57, 13.014, 12.547], [3.922, 6.44, 10.452], [0.835, 1.671, 11.802], [14.492, 11.943, 7.566], [10.865, 2.149, 3.076], [7.68, 0.139, 8.33], [9.383, 5.975, 7.28], [6.965, 10.237, 9.506], [0.143, 11.405, 0.766], [5.76, 3.539, 11.568], [8.611, 0.6, 1.0], [4.323, 12.552, 10.215]], "Ge": [[0.459, 7.039, 7.871], [11.933, 1.106, 11.312], [5.886, 11.565, 2.287], [4.641, 11.858, 13.588], [7.964, 10.659, 4.239], [2.607, 2.522, 5.493], [10.19, 6.111, 10.858], [3.56, 5.636, 6.917], [9.434, 10.206, 7.57], [12.382, 7.614, 1.927], [10.712, 7.585, 13.51], [8.73, 7.543, 2.009], [12.981, 13.957, 5.588]], "Se": [[12.36, 13.141, 7.708], [3.919, 5.701, 2.589], [4.041, 1.834, 2.425], [1.961, 8.698, 7.05], [1.601, 4.981, 8.115], [5.026, 13.272, 0.903], [12.926, 1.728, 5.674], [7.445, 2.566, 4.06], [5.0, 9.556, 14.092], [9.359, 9.054, 0.259], [10.005, 2.222, 10.488], [0.596, 12.996, 5.487], [3.822, 2.946, 12.89], [1.33, 7.982, 1.781], [8.502, 0.433, 10.643], [11.53, 9.264, 8.153], [10.6, 6.123, 2.48], [2.414, 12.399, 12.861], [4.671, 9.606, 1.832], [13.774, 5.631, 10.971], [0.997, 13.308, 1.967], [5.466, 11.639, 8.274], [14.175, 3.116, 13.285], [9.97, 5.368, 13.104], [6.99, 6.656, 0.641], [14.306, 6.873, 3.109], [12.968, 7.6, 14.221], [11.463, 13.356, 11.448], [9.592, 2.747, 1.087], [6.665, 1.173, 14.202], [7.325, 3.309, 13.373], [4.315, 0.333, 9.612], [11.921, 4.862, 9.778], [12.411, 8.642, 6.044], [14.264, 7.719, 10.022], [14.086, 10.512, 2.948], [12.572, 12.05, 14.514], [6.82, 2.365, 8.031], [4.432, 8.779, 10.856], [14.047, 10.965, 11.263], [7.525, 5.239, 6.006], [1.751, 1.787, 7.57], [9.478, 0.501, 6.804], [5.811, 4.856, 1.552], [1.746, 0.145, 0.167], [11.876, 9.868, 2.619], [5.701, 5.949, 11.982], [11.472, 13.228, 3.861], [3.323, 0.607, 4.28], [4.525, 3.907, 5.648], [10.525, 3.882, 7.018], [8.259, 11.572, 2.062], [8.334, 5.642, 9.504], [5.776, 11.583, 4.649], [2.486, 9.853, 10.169], [2.938, 7.361, 5.387], [11.955, 0.176, 2.164], [12.754, 3.548, 2.514], [2.278, 3.503, 11.174], [1.021, 3.859, 4.391], [1.317, 13.179, 9.137], [13.826, 1.696, 9.989], [13.19, 6.49, 6.458], [12.51, 1.524, 13.617], [6.14, 12.523, 11.851], [8.019, 8.287, 4.191], [9.583, 11.609, 5.667], [2.528, 6.297, 0.718], [5.257, 6.16, 8.467], [10.653, 8.408, 11.289], [7.485, 8.879, 7.509], [7.673, 0.386, 3.299], [2.025, 2.184, 1.253], [9.032, 11.569, 9.447]]}}, "structure_relaxed_by_dft": {"cubic_cell_side_angstrom": 14.54, "positions_angstrom": {"As": [[1.318, 10.227, 12.254], [3.041, 14.319, 7.699], [14.256, 2.079, 3.652], [8.447, 2.756, 6.325], [13.446, 13.006, 12.508], [3.895, 6.42, 10.472], [0.816, 1.675, 11.821], [14.537, 11.89, 7.631], [10.883, 2.193, 3.085], [7.638, 0.014, 8.175], [9.38, 5.979, 7.245], [6.888, 10.006, 9.479], [0.19, 11.416, 0.789], [5.706, 3.458, 11.519], [8.562, 0.673, 1.073], [4.245, 12.431, 10.258]], "Ge": [[0.455, 7.107, 7.786], [11.848, 1.119, 11.199], [5.862, 11.525, 2.343], [4.398, 11.688, 13.677], [8.044, 10.693, 4.232], [2.668, 2.603, 5.536], [10.193, 6.036, 10.789], [3.554, 5.764, 6.888], [9.44, 10.158, 7.566], [12.412, 7.595, 1.878], [10.704, 7.56, 13.449], [8.748, 7.574, 1.982], [12.997, 13.877, 5.561]], "Se": [[12.37, 13.038, 7.686], [3.895, 5.581, 2.442], [4.06, 1.792, 2.42], [1.907, 8.799, 6.923], [1.628, 5.073, 8.116], [4.87, 13.166, 0.952], [12.993, 1.688, 5.706], [7.464, 2.71, 4.087], [4.462, 9.373, 14.313], [9.369, 9.066, 0.217], [9.906, 2.171, 10.3], [0.641, 12.882, 5.513], [3.874, 2.801, 12.974], [1.384, 7.822, 1.462], [8.479, 0.327, 10.482], [11.488, 9.156, 8.196], [10.603, 6.128, 2.453], [2.27, 12.428, 12.804], [4.578, 9.573, 2.126], [13.778, 5.669, 10.915], [0.91, 13.354, 2.025], [5.277, 11.347, 8.326], [14.066, 3.165, 13.191], [10.012, 5.318, 13.048], [7.039, 6.631, 0.616], [14.379, 6.867, 2.99], [12.976, 7.614, 14.121], [11.3, 13.344, 11.468], [9.475, 2.854, 1.169], [6.71, 1.107, 14.06], [7.484, 3.164, 13.119], [4.502, 0.263, 9.602], [11.95, 4.817, 9.722], [12.346, 8.685, 6.021], [14.151, 7.783, 9.919], [14.106, 10.465, 2.955], [12.534, 11.943, 14.474], [6.763, 2.267, 7.943], [4.326, 8.714, 11.151], [13.893, 11.028, 11.102], [7.526, 5.264, 5.955], [1.923, 1.89, 7.675], [9.441, 0.494, 6.651], [5.888, 4.814, 1.553], [1.704, 0.206, 0.216], [11.899, 9.824, 2.639], [5.663, 5.847, 12.009], [11.511, 13.218, 3.77], [3.345, 0.655, 4.341], [4.559, 4.027, 5.645], [10.51, 3.866, 6.874], [8.24, 11.591, 2.03], [8.33, 5.561, 9.444], [5.879, 11.64, 4.714], [2.527, 9.853, 10.2], [2.91, 7.426, 5.301], [12.024, 0.26, 2.133], [12.745, 3.633, 2.543], [2.296, 3.565, 11.379], [1.05, 3.929, 4.445], [1.464, 13.16, 9.139], [13.814, 1.565, 9.927], [13.17, 6.524, 6.335], [12.321, 1.645, 13.502], [6.014, 12.113, 11.946], [8.005, 8.312, 4.154], [9.739, 11.537, 5.656], [2.469, 5.987, 0.546], [5.198, 6.455, 8.441], [10.584, 8.353, 11.217], [7.489, 8.833, 7.383], [7.417, 0.534, 3.322], [2.021, 2.241, 1.317], [8.889, 11.442, 9.46]]}}, "run_times": ["melt and quench on a learned NEP in LAMMPS, and an anneal on PET-MAD-S 1.6, 6 runs (97 to 103 atoms): 1,131 to 1,295 s each on 4 vCPUs (AMD EPYC).", "r²SCAN+rVV10 relaxation in VASP, 6 runs (97 to 103 atoms): 357 to 1,178 s each on 16 vCPUs (AMD EPYC, Intel Xeon).", "r²SCAN response to a field in VASP, 4 runs (97 to 103 atoms): 1,374 to 2,549 s each on 16 vCPUs (AMD EPYC).", "r²SCAN+rVV10 force constants in VASP, 4 runs (97 to 103 atoms): 821 to 908 s each on 16 vCPUs (AMD EPYC, Intel Xeon).", "r²SCAN+rVV10 elastic constants in VASP, 6 runs (97 to 103 atoms): 973 to 1,390 s each on 16 vCPUs (AMD EPYC, Intel Xeon).", "HSE06 levels in VASP, 4 runs (97 to 103 atoms): 171 to 252 s each on 16 vCPUs (AMD EPYC).", "r²SCAN optical spectrum in VASP, 4 runs (97 to 103 atoms): 403 to 801 s each on 16 vCPUs (AMD EPYC, Intel Xeon)."]}